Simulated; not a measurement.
{"formula": "CsTlCl3", "space_group": "I4/m", "property": "effective masses", "method": {"name": "r²SCAN+rVV10 without spin–orbit coupling or phonons, as the bare bands' conductivity masses, averaged over each edge's carriers at 300 K", "program": "The DFT code and BoltzTraP2 26.3.1", "known_error": "In our tests against HSE06 with spin–orbit coupling, r²SCAN's mean masses were 8% off for the electrons of 12 semiconductors and 13% off for the holes of nine, which were mostly too light."}, "notes": ["A carrier's mass is the harmonic mean over directions.", "The distance to the next band is the least at one k-point, among the states within 0.1 eV of the edge.", "Spin–orbit coupling on its heavy atoms can change the masses markedly.", "Coordinates of k are in the reciprocal axes of the conventional cell.", "The remaining notes are on the crystal's structure and ground state.", "The gap of a halide in r²SCAN+rVV10 is typically 25 to 35% too narrow, by our tests."], "structure": {"cell": {"a": 7.719, "c": 11.247}, "sites": [["Cs", "4d", 0, 0.5, 0.25], ["Tl", "2a", 0, 0, 0], ["Tl", "2b", 0, 0, 0.5], ["Cl", "4e", 0, 0, 0.2329], ["Cl", "8h", 0.1796, 0.2843, 0]], "relaxed_in": "r²SCAN+rVV10", "starting_structure": "a calculated one from the Open Quantum Materials Database"}, "values": {"electron_mass_mₑ": 0.42, "electron_masses_by_direction_mₑ": {"in the ab plane": 0.46, "along c": 0.37}, "electron_density_of_states_mass_mₑ": 1.1, "effective_density_of_conduction_states_at_300_K_per_cm3": 3e+19, "conduction_bottom_at": "zone-boundary point k = (0.5, 0, 0.5)", "distance_to_the_next_conduction_band_eV": 3.87, "hole_mass_mₑ": 0.7, "hole_masses_by_direction_mₑ": {"in the ab plane": 1.9, "along c": 0.31}, "hole_density_of_states_mass_mₑ": 1.4, "effective_density_of_valence_states_at_300_K_per_cm3": 4e+19, "valence_top_at": "zone-boundary point k = (0, 0, 1)", "distance_to_the_next_valence_band_eV": 1.41}, "ground_state": {"method": "r²SCAN+rVV10", "program": "dft", "energy_above_hull_meV_per_atom": 13, "magnetic_order": "none"}, "notes_on_the_results": {"notes": ["The remaining notes are on the crystal's structure and ground state.", "The crystal's relaxation began in space group P-1 with 10 atoms in the primitive cell, and ended within 0.03 Å of the higher symmetry of space group I4/m."]}, "run_times": {"this_property": ["r²SCAN+rVV10 single point with band energies, 5 runs (10 atoms, 3×3×3 k-mesh): from 6 s (bands at 266 k-points) to 17 s (bands at 320 k-points) on 16 vCPUs, summing to 48 s.", "BoltzTraP2, band interpolation and Boltzmann transport (10 atoms, 2 bands, 595 irreducible k-points): 11 s on 4 vCPUs (Intel Xeon).", "Together these used 14 vCPU-minutes."]}}